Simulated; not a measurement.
{"defect": "Mg in place of Hf", "place": "3.1 Å from the electrode's outer plane at interface 1, in the monoclinic HfO₂", "stack": "monoclinic HfO₂(010) between TiN(001) electrodes with 7.5 more O per nm²", "series": ["Mg in place of the oxide's cation, in a stack of monoclinic HfO₂(010) between TiN(001) electrodes with 7.5 more O per nm², by its depth", "Impurities in place of the oxide's cation at interface 1, in a stack of monoclinic HfO₂(010) between TiN(001) electrodes with 7.5 more O per nm², by the element", "Mg in place of the oxide's cation at the interface, for monoclinic HfO₂ between electrodes, by the electrode"], "model": "The clean cell has 304 atoms and an area of 107 Å², with sides of 10.6 and 10.7 Å. It repeats the electrode and the oxide with no vacuum, so it's a shorted capacitor with two interfaces, whose outer planes of metal are 21.9 Å apart. The electrode is 5 atomic planes of rock-salt TiN(001). It's strained by +2.5% and −3.0% in the plane, to fit the oxide, which has r²SCAN's lattice. The oxide has 8 O atoms beyond its formula for each interface. From interface 1 to 2, its planes of 8 cations have 16, 16, 16, 16, 16, 16, 16 and 16 O atoms before, between and after them. The learned potential PET-MAD annealed its faces from 2200 K, with springs that kept the electrode whole and the layers from mixing. r²SCAN took the lowest of 3 such stacks, tried 14 local disturbances on it (none of the last round lowered it by over 0.06 eV), and relaxed its atoms and period. It is one model, and a real interface has many structures.", "method": "Plane-wave PAW DFT, with waves that fade out about a cutoff of 510 eV and end at 561, a shifted 2×2×1 k-mesh and 0.2 eV of Gaussian smearing, extrapolated to none. The meta-GGA r²SCAN relaxed all the atoms. The screened hybrid HSE06, the meta-GGA LAK and the GGA PBEsol are single points on its structures. Each functional's last run had a search for lower electronic states, and a free spin unless a note says otherwise. A hybrid gives the oxide the widest gap of these, and is the least suited to the metal. The learned potential PET-MAD relaxed 13 starts at this site. r²SCAN relaxed 3 of the resulting forms. Before r²SCAN's lowest form was chosen, another learned potential relaxed 64 distortions of the best so far, and r²SCAN relaxed 3 of the new forms that it gave. The lattice is the clean stack's. Every formation energy includes r²SCAN's step to a 4×4×1 mesh, which is +0.05 eV. The oxide's band edges are its bulk's in the same functional, lined up by the potential at its inner atoms. The cell is neutral, so any charge on the defect comes from the electrodes, whose Fermi level sets it. Every value is for this cell's 9.4 × 10¹³ defects per cm², with no correction to a lone defect. Inside the oxide that density favours smaller charges, lowers a positive defect's levels and raises a negative one's. No value has vibrations or temperature.", "known_errors": "Against 10 measured barriers for electrons, in stacks with stoichiometric interfaces, HSE06 was 1.34 eV off on average (42% of their size), mostly too low. That failed our check, as it did no better between like cases than predicting no change. Against 8 measured barriers for electrons, in stacks with oxidised interfaces, HSE06 was 0.80 eV off on average (25% of their size), mostly too low. That failed our check, as it did no better between like cases than predicting no change. A defect's shift of the barrier had the measured sign in 9 of 9 cases in HSE06, as a median over sites, though 7 of those medians were under 0.1 eV. No formation energy or size of a shift was checked. Where this model's barriers differ from a real gate's, a defect inside the oxide can take another charge there, and its energy differs by about its charge times that. In r²SCAN, doubling the cell's area (at one k-point) lowered the formation energies of charged defects inside the oxide by 0.07 to 0.21 eV in HfO₂ (four cases, averaging 3.5% of their mean size) and by 0.4 to 0.5 eV in SiO₂ (three, 23%). It moved two in amorphous Al₂O₃ by −0.1 and +0.7 eV, the second of which had rebuilt the small cell's glass, and two at an interface by up to 0.06 eV. A harder search, from other random starts, agreed within 0.02 eV in 22 of 23 sampled cases, and lowered one O vacancy in a glass by 1.4 eV (23%). Both used only PET-MAD. Further starts from another learned potential lowered 5 of 50 cases by over 0.1 eV, by a median of 0.4 eV (19%) and up to 4.8, and the method says whether this case had those. No search annealed, so a lower form can still be missed, above all in a glass.", "notes": ["In r²SCAN the bonding also changed over 5 Å from the defect (N99–Ti103), which is particular to this model, and the bands' shifts include that dipole.", "In HSE06 the spins of far atoms differ from the clean stack's, which adds noise to that energy."], "conventions": "A formation energy exchanges atoms with hcp Mg and hcp Hf. A solid element has its r²SCAN structure and no spin, and a hybrid's energy for a metal is a doubtful zero. Edges and peaks count from the Fermi level, and the near atoms' places from the defect, with z rising through the oxide from interface 1 to 2. The barrier runs from the Fermi level to the oxide's conduction edge. The bands' shift fades towards a far electrode because the two are shorted. The barrier's shift follows that of the bands back to the nearer interface, and a positive one raises the electrode's effective work function. A peak is one in the density of Kohn–Sham states on the oxide's atoms near the defect, between −5 and +2.8 eV, and isn't a charge transition level. An orbital of both spins that lay wholly on those atoms would count as two states.", "the_site_in_the_clean_stack_in_r²SCAN": [{"atom": "Hf130", "bonds_angstrom": ["O 2.04", "O 2.06", "O 2.08", "O 2.09", "O 2.10", "O 2.17", "O 2.35"], "bader_charge": 2.7}], "formation_energy_eV": {"HSE06": 3.09, "LAK": 2.94, "r²SCAN": 3.2, "PBEsol": 3.38}, "electron_barrier_of_the_clean_interface_eV": {"HSE06": 2.23, "LAK": 2.04, "r²SCAN": 1.93, "PBEsol": 1.67}, "shift_of_that_barrier_eV": {"HSE06": 0.31, "LAK": 0.32, "r²SCAN": 0.31, "PBEsol": 0.28}, "agreement_of_the_functionals": {"formation_energy": "the same sign in all, with a spread of 0.44 eV, or 14% of its mean size", "shift_of_the_barrier": "the same sign in all, with a spread of 0.04 eV, or 13% of its mean size"}, "relaxed_structure": {"r²SCAN": {"bonds_angstrom": {"Mg305": {"O138": 2.02, "O142": 2.04, "O126": 2.08, "O292": 2.15, "O293": 2.16, "O124": 2.26, "O149": 2.48}}, "new_bonds_between_host_atoms_angstrom": {"N99–Ti103": 2.42, "N100–Ti103": 2.3}, "broken_bonds_angstrom": {"N100–Ti112": 2.79, "N106–Ti118": 2.78}, "largest_move_of_a_host_atom_angstrom": {"within 5 Å": 0.35, "beyond": 0.35}, "near_atoms_angstrom": {"Mg305": [0.0, 0.0, 0.0], "O138": [1.07, 1.17, 1.25], "O142": [-0.52, -1.39, 1.39], "O126": [1.65, 0.61, -1.11], "O292": [-1.02, 1.45, -1.21], "O293": [0.51, -1.66, -1.28], "O124": [-1.73, -1.01, -1.04], "O149": [-1.63, 1.11, 1.51], "Ti118": [1.78, -0.66, -2.36], "O146": [2.22, -1.55, 1.45], "Ti112": [-2.23, 0.18, -2.24], "Hf135": [-1.91, -2.59, 0.38], "Hf134": [2.5, 2.09, 0.1], "N107": [-0.29, 0.01, -3.27], "Hf153": [-0.04, 2.24, 2.46], "Hf157": [-1.9, -0.47, 2.84], "Ti119": [-0.6, -2.21, -2.61]}}}, "other_minima_without_the_electronic_search": {"r²SCAN": [{"eV_higher": 0.03, "bonded_to": "six O"}, {"eV_higher": 0.15, "bonded_to": "five O"}, {"eV_higher": 0.85, "bonded_to": "six O"}, {"eV_higher": 1.08, "bonded_to": "six O"}]}, "electrons": {"HSE06": {"oxide_edges_nearest_the_defect_in_the_clean_stack_eV": {"valence": -3.45, "conduction": 2.23}, "those_edges_as_the_layer_of_defects_shifts_them_eV": {"valence": -3.25, "conduction": 2.44}, "peaks_that_it_adds_in_that_gap": "none found", "bader_electrons_gained_by_the_electrode": -0.69, "bader_charges": {"Mg305": 1.77, "O138": -1.39, "O142": -1.43, "O126": -1.26, "O292": -1.29, "O293": -1.15, "O124": -1.2}, "their_changes_from_the_clean_stack": {"O138": -0.03, "O142": -0.03, "O126": 0.02, "O292": 0.0, "O293": 0.03, "O124": 0.09}, "spin_on_the_near_atoms_muB": 0.05, "shift_of_the_oxide's_bands_eV_by_distance_from_that_interface": {"5 Å": 0.2, "8 Å": 0.2, "12 Å": 0.15, "15 Å": 0.1, "18 Å": 0.05}}, "LAK": {"oxide_edges_nearest_the_defect_in_the_clean_stack_eV": {"valence": -2.76, "conduction": 2.04}, "those_edges_as_the_layer_of_defects_shifts_them_eV": {"valence": -2.55, "conduction": 2.25}, "peaks_that_it_adds_in_that_gap": "none found", "bader_electrons_gained_by_the_electrode": -0.69, "bader_charges": {"Mg305": 1.77, "O138": -1.39, "O142": -1.43, "O126": -1.25, "O292": -1.28, "O293": -1.14, "O124": -1.19}, "their_changes_from_the_clean_stack": {"O138": -0.03, "O142": -0.03, "O126": 0.03, "O292": 0.01, "O293": 0.03, "O124": 0.1}, "spin_on_the_near_atoms_muB": 0.0, "shift_of_the_oxide's_bands_eV_by_distance_from_that_interface": {"5 Å": 0.2, "8 Å": 0.2, "12 Å": 0.15, "15 Å": 0.1, "18 Å": 0.05}}, "r²SCAN": {"oxide_edges_nearest_the_defect_in_the_clean_stack_eV": {"valence": -2.65, "conduction": 1.93}, "those_edges_as_the_layer_of_defects_shifts_them_eV": {"valence": -2.45, "conduction": 2.14}, "peaks_that_it_adds_in_that_gap": "none found", "bader_electrons_gained_by_the_electrode": -0.67, "bader_charges": {"Mg305": 1.77, "O138": -1.37, "O142": -1.41, "O126": -1.23, "O292": -1.26, "O293": -1.12, "O124": -1.17}, "their_changes_from_the_clean_stack": {"O138": -0.03, "O142": -0.03, "O126": 0.02, "O292": 0.0, "O293": 0.02, "O124": 0.09}, "spin_on_the_near_atoms_muB": 0.0, "shift_of_the_oxide's_bands_eV_by_distance_from_that_interface": {"5 Å": 0.2, "8 Å": 0.2, "12 Å": 0.14, "15 Å": 0.1, "18 Å": 0.05}}, "PBEsol": {"oxide_edges_nearest_the_defect_in_the_clean_stack_eV": {"valence": -2.3, "conduction": 1.67}, "those_edges_as_the_layer_of_defects_shifts_them_eV": {"valence": -2.11, "conduction": 1.87}, "peaks_that_it_adds_in_that_gap": [{"eV": 1.53, "state": "empty", "states_on_the_near_atoms": 0.4, "mostly_on": ["O124", "O126"]}], "bader_electrons_gained_by_the_electrode": -0.62, "bader_charges": {"Mg305": 1.75, "O138": -1.31, "O142": -1.36, "O126": -1.18, "O292": -1.22, "O293": -1.08, "O124": -1.12}, "their_changes_from_the_clean_stack": {"O138": -0.04, "O142": -0.04, "O126": 0.01, "O292": 0.0, "O293": 0.02, "O124": 0.09}, "spin_on_the_near_atoms_muB": 0.0, "shift_of_the_oxide's_bands_eV_by_distance_from_that_interface": {"5 Å": 0.19, "8 Å": 0.18, "12 Å": 0.13, "15 Å": 0.09, "18 Å": 0.05}}}, "run_times": ["search of the defect's forms with the learned potential PET-MAD (304 atoms): 312 s on 16 vCPUs (AMD EPYC).", "relaxation with r²SCAN, 8 runs (304 atoms): 142 to 2,797 s each on 16 vCPUs (AMD EPYC, AMD EPYC 9755, Intel Xeon).", "single point with r²SCAN, 4 runs (304 atoms): 328 to 2,458 s each on 32 vCPUs (AMD EPYC, AMD EPYC 9755).", "relaxations with a learned potential, and not DFT (304 atoms): 16 s on one shared H100.", "single point with HSE06 (304 atoms): 545 s on one H200.", "run in the DFT code that needed a larger machine (304 atoms): 2,977 s on 60 vCPUs (Intel Xeon).", "single point with HSE06 (304 atoms): 1,142 s on one H100.", "single point with LAK, 2 runs (304 atoms): 719 to 1,995 s each on 32 vCPUs (AMD EPYC, AMD EPYC 9755).", "single point with PBEsol, 2 runs (304 atoms): 434 to 1,489 s each on 32 vCPUs (AMD EPYC, AMD EPYC 9755)."]}